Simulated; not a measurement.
{"formula": "LiBi(CO3)2", "space_group": "R-3", "property": "orbital make-up of the electronic states", "method": {"name": "r²SCAN, with Löwdin's projections of the states", "program": "our DFT code", "known_error": "In our tests on 61 crystals, our DFT code and VASP agreed within 0.05 eV on a centre and 1 point on a share nine times in ten, but another choice of orbitals often changes a share by 10 to 60% of itself, and typically moves a centre by 0.1 eV, or by 0.3 for an early metal's d and 0.7 for a metal's p."}, "notes": ["Our DFT code projects the states on free atoms' orbitals, made orthogonal by Löwdin's method, and our own script averages over energy, so counts and shares are approximate.", "A shell's centre is the mean energy of the middle 80% of its filled states, over all its element's atoms, and its marks are the means around their 10% and 90% points. Its count includes its share of the bonds, so a formally empty shell has one too.", "What a shell has below the lowest energy that is counted, as in the 2s bands of N, O and F, is left out, so its count can be short.", "Energies are from the valence-band top, and states are counted down to −12 eV, or −17 for Bi 6s. A shell may have gaps between its marks, so its centre is a mean and needn't be a level. Weight in a distant band can pull a mark far out, and the centre too.", "The shares of the highest filled and the lowest empty state are means over any states that are degenerate with them. Those within 0.3 eV can differ, since a flatter band nearby can outweigh that state.", "The rest of the states lies in shells that aren't named, such as most elements' outer s, or in no orbital, as between the atoms. Most metals' empty p shells aren't projected on, so their neighbours' counts and shares take in part of that weight.", "These states are calculated without spin–orbit coupling, which would split Bi 6p.", "The remaining notes are on the crystal's structure and ground state.", "With spin–orbit coupling a gap in r²SCAN is usually too narrow, so it needn't be nearer the real one than the gap without."], "values": {"filled_shells": {"Bi 6s": {"electrons_per_atom": 1.9, "centre_eV": -8.5, "lower_mark_eV": -10.8, "upper_mark_eV": -0.8}, "Bi 6p": {"electrons_per_atom": 1.2, "centre_eV": -4.68, "lower_mark_eV": -8.2, "upper_mark_eV": -1.9}, "C 2p": {"electrons_per_atom": 1.4, "centre_eV": -6.24, "lower_mark_eV": -7.1, "upper_mark_eV": -5.0}, "O 2p": {"electrons_per_atom": 4.8, "centre_eV": -3.51, "lower_mark_eV": -7.5, "upper_mark_eV": -0.8}}, "shares_within_0.3_eV_of_the_valence_band_top_percent": {"O 2p": 87, "Bi 6s": 10, "the rest": 2}, "shares_within_0.3_eV_of_the_conduction_band_bottom_percent": {"Bi 6p": 60, "C 2p": 16, "O 2p": 14, "the rest": 9}, "shares_of_the_highest_filled_state_percent": {"O 2p": 87, "Bi 6s": 11, "the rest": 1}, "shares_of_the_lowest_empty_state_percent": {"Bi 6p": 59, "C 2p": 20, "O 2p": 13, "the rest": 9}}, "structure": {"cell": {"a": 4.887, "c": 15.904}, "sites": [["Li", "3a", 0, 0, 0], ["Bi", "3b", 0, 0, 0.5], ["C", "6c", 0, 0, 0.2541], ["O", "18f", 0.0391, 0.2806, 0.7467]], "relaxed_in": "r²SCAN", "starting_structure": "a calculated one, made by putting other elements into a structure from the Materials Project or the Crystallography Open Database and relaxing it with the learned potential PET-OMat"}, "ground_state": {"method": "r²SCAN", "program": "our DFT code", "energy_above_hull_meV_per_atom": 0, "magnetic_order": "none"}, "notes_on_the_results": {"notes": ["The remaining notes are on the crystal's structure and ground state.", "Without spin–orbit coupling, a wide gap in r²SCAN of an oxide of Bi is typically within about 10% of the measured edge of absorption."]}, "run_times": {"this_property": ["Our DFT code, r²SCAN single point with density of states (10 atoms, 6×6×6 k-mesh, 14×14×14 k-mesh for the density of states): 11 s on 16 vCPUs (AMD EPYC)."]}}